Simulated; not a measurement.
{"formula": "Ni6AuZn5", "space_group": "P2/m", "property": "relaxed structure and formation energy", "method": {"name": "r²SCAN", "program": "dft", "known_error": "On alloys and other crystals with few anions or none in our tests, it missed measured formation enthalpies by 0.05 eV per atom and volumes by 1.5% on average. Its competing phases and elements may have used any of our builds. Put on one zero, their energies agreed within 0.13 meV per atom in nine of ten, but about one magnetic run in fifty ended in another state."}, "notes": ["A learned potential took the relaxation's first steps, and DFT finished it. No distortion of lower symmetry was looked for, except any that an order of spins or orbitals brings, so the crystal may be unstable against one.", "The values with spin–orbit coupling rest on a further run, with no atom moved. All the others leave it out.", "The hull is built from a list of measured and predicted phases of these elements, in the same method. Most of those were relaxed by a learned potential and then loosely by DFT, which in a few left the potential's cell as it was.", "In our tests the cohesive energies of 22 transition metals missed by 0.4 eV per atom on average, and a compound carries its elements' errors in proportion.", "The states at the Fermi level are averaged over about 0.1 eV.", "A label such as Ni1 counts that element's sites, in the structure's order.", "The formation energy is relative to ferromagnetic fcc Ni, fcc Au and hcp Zn.", "Our list of phases has no other structure of this formula, so none was compared."], "values": {"formation_energy_eV_per_atom": -0.189, "energy_above_hull_meV_per_atom": 24, "cohesive_energy_eV_per_atom": 3.41, "band_gap_eV": 0.0, "states_at_fermi_level_per_eV_per_atom": 0.34, "unenhanced_sommerfeld_coefficient_mJ_per_K2_per_mol_of_atoms": 0.79, "density_g_per_cm3": 10.1, "volume_Å3_per_atom": 12.01, "magnetic_order": "none", "formation_energy_with_spin_orbit_eV_per_atom": -0.196, "band_gap_with_spin_orbit_eV": 0.0, "states_at_fermi_level_with_spin_orbit_per_eV_per_atom": 0.34, "dimensions_of_bonding": 3, "is_polar": false, "nearest_neighbours_Å": {"Ni–Zn": 2.45, "Ni–Au": 2.56}, "neighbours": {"Ni1": "6 Zn (2 at 2.47, 2 at 2.48 and 2 at 2.55 Å), 2 Au at 2.56 Å and 4 Ni (1 at 2.57, 2 at 2.73 and 1 at 2.88 Å) [cuboctahedron]", "Ni2": "7 Zn at 2.45 to 2.57 Å, 1 Au at 2.59 Å and 4 Ni at 2.67 to 2.78 Å", "Au": "8 Ni (4 at 2.56 and 4 at 2.59 Å) and 4 Zn (2 at 2.68 and 2 at 2.72 Å) [cuboctahedron]", "Zn1": "8 Ni (4 at 2.48 and 4 at 2.57 Å), 2 Zn at 2.68 Å and 2 Au at 2.72 Å [cuboctahedron]", "Zn2": "8 Ni at 2.48 to 2.56 Å, 1 Au at 2.68 Å and 3 Zn (2 at 2.72 and 1 at 2.77 Å) [cuboctahedron]", "Zn3": "8 Ni at 2.45 to 2.52 Å and 4 Zn (1 at 2.68, 2 at 2.72 and 1 at 2.79 Å) [cuboctahedron]"}, "lowest_mixture_of_other_formulas": [{"formula": "NiZn", "space_group": "P4/mmm", "share_of_atoms": 0.778, "formation_energy_eV_per_atom": -0.254, "structure_is_from": "the Materials Project"}, {"formula": "Au3Zn", "space_group": "Cmce", "share_of_atoms": 0.111, "formation_energy_eV_per_atom": -0.149, "structure_is_from": "the Materials Project"}, {"formula": "Ni", "share_of_atoms": 0.111}], "energy_above_that_mixture_meV_per_atom": 24}, "structure": {"cell": {"a": 4.234, "b": 5.449, "c": 6.322, "beta": 98.98}, "sites": [["Ni", "2i", 0, 0.264, 0], ["Ni", "4o", 0.3179, 0.2547, 0.6559], ["Au", "1d", 0.5, 0, 0], ["Zn", "1e", 0.5, 0.5, 0], ["Zn", "2m", 0.172, 0, 0.3305], ["Zn", "2n", 0.1754, 0.5, 0.331]], "relaxed_in": "r²SCAN", "before_relaxation": {"source": "a calculated one from the Alexandria database", "space_group": "P2/m", "cell": {"a": 4.323, "b": 5.487, "c": 6.409, "beta": 97.79}, "sites": [["Ni", "2i", 0, 0.2635, 0], ["Ni", "4o", 0.3225, 0.2543, 0.6563], ["Au", "1d", 0.5, 0, 0], ["Zn", "1e", 0.5, 0.5, 0], ["Zn", "2m", 0.1685, 0, 0.3306], ["Zn", "2n", 0.1716, 0.5, 0.3314]]}}, "notes_on_the_results": {"notes": ["The relaxed crystal is itself among the listed phases, one from Alexandria.", "No lower state came from starting with parallel spins."]}, "run_times": {"relaxation_and_ground_state": ["The learned potential PET-OMat, first guess at the structure, which DFT may not use (12 atoms): 10 s on 4 vCPUs (Intel Xeon).", "r²SCAN single point, 2 runs (12 atoms): 15 s (250 k-points, light settings) and 23 s (72 k-points, spin-polarised) on 4 vCPUs (AMD EPYC).", "r²SCAN single point, 3 runs (12 atoms): from 12 s (250 k-points, spin-polarised, light settings) to 23 s (600 k-points) on 16 vCPUs (AMD EPYC), summing to 48 s.", "r²SCAN relaxation, 2 runs (12 atoms): 17 s (270 k-points, 6 steps) and 25 s (600 k-points, 5 steps) on 16 vCPUs (AMD EPYC).", "r²SCAN single point with band energies (12 atoms, 324 k-points, bands at 449 k-points): 21 s on 16 vCPUs (AMD EPYC).", "r²SCAN single point with density of states (12 atoms, 126 k-points, 1,008-point k-mesh for the density of states): 14 s on 16 vCPUs (AMD EPYC).", "r²SCAN+SOC single point with density of states (12 atoms, 126 k-points, 1,008-point k-mesh for the density of states): 56 s on 16 vCPUs (AMD EPYC).", "Together these used 51 vCPU-minutes."]}}